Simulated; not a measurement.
{"formula": "Pd3Cu2Zn", "space_group": "P-3m1", "property": "orbital make-up of the electronic states", "method": {"name": "r²SCAN, with Löwdin's projections of the states", "program": "our DFT code", "known_error": "In our tests on 61 crystals, our DFT code and VASP agreed within 0.05 eV on a centre and 1 point on a share nine times in ten, but another choice of orbitals often changes a share by 10 to 60% of itself, and typically moves a centre by 0.1 eV, or by 0.3 for an early metal's d and 0.7 for a metal's p."}, "notes": ["Our DFT code projects the states on free atoms' orbitals, made orthogonal by Löwdin's method, and our own script averages over energy, so counts and shares are approximate.", "A shell's centre is the mean energy of the middle 80% of its filled states, over all its element's atoms, and its marks are the means around their 10% and 90% points. Its count includes its share of the bonds, so a formally empty shell has one too.", "In our tests against measurement (in arXiv:1505.05245 and arXiv:2007.11150), r²SCAN put the d states of Zn and Cd 1.6 to 3.2 eV too high.", "Energies are from the Fermi level, and states are counted down to −12 eV, or −17 for Zn 3d. A shell may have gaps between its marks, so its centre is a mean and needn't be a level. Weight in a distant band can pull a mark far out, and the centre too.", "Densities of states are of both spins, and are converged to about 5%, except beside narrow peaks and in dips. Those at the Fermi level are averaged over about 0.1 eV, so beside a steep edge they take in its tail."], "caution": "Some of these results are doubtful; see the notes after them.", "structure": {"cell": {"a": 4.233, "c": 5.184}, "sites": [["Pd", "1a", 0, 0, 0], ["Pd", "2d", "1/3", "2/3", 0.3362], ["Cu", "2d", "1/3", "2/3", 0.8399], ["Zn", "1b", 0, 0, 0.5]], "relaxed_in": "r²SCAN", "starting_structure": "a guess, made by putting other elements into another crystal's structure, and relaxing or resizing it with learned potentials"}, "values": {"filled_shells": {"Pd 4d": {"electrons_per_atom": 9.5, "centre_eV": -2.83, "lower_mark_eV": -4.8, "upper_mark_eV": -1.0}, "Cu 3d": {"electrons_per_atom": 9.8, "centre_eV": -2.18, "lower_mark_eV": -3.9, "upper_mark_eV": -1.0}, "Zn 3d": {"electrons_per_atom": 10.0, "centre_eV": -7.12, "lower_mark_eV": -7.2, "upper_mark_eV": -6.3}}, "states_at_the_fermi_level_per_eV_per_atom": 0.2, "mean_states_per_eV_per_atom_in_ranges_from_the_fermi_level": {"−1.5 to 0 eV": 1.41, "−0.3 to 0 eV": 0.19, "0 to 0.3 eV": 0.2, "0 to 1.5 eV": 0.26}, "shares_at_the_fermi_level_percent": {"Pd 4d": 29, "Cu 3d": 22, "the rest": 48}, "states_at_the_fermi_level_per_eV_per_atom_of_its_element": {"Pd 4d": 0.12, "Cu 3d": 0.13, "Zn 3d": 0.005}}, "ground_state": {"method": "r²SCAN", "program": "our DFT code", "energy_above_hull_meV_per_atom": 0, "magnetic_order": "none"}, "notes_on_the_results": {"notes": ["Within 1.5 eV of the Fermi level the density of states, per eV and atom and averaged over about 0.1 eV, is highest (3.13) at the lower end of that range. Within 1.5 eV of the Fermi level it is lowest (0.17) at +0.45 eV.", "The rest of the states lies in shells that aren't named, such as most elements' outer s, or in no orbital, as between the atoms. At the Fermi level it is so large that the named shells are a poor description. Most metals' empty p shells aren't projected on, so their neighbours' counts and shares take in part of that weight.", "The remaining notes are on the crystal's structure and ground state.", "Learned potentials relaxed some other structures of this formula and put them higher, and DFT didn't calculate them, so one may still be lower."]}, "run_times": {"this_property": ["Our DFT code, r²SCAN single point with density of states (6 atoms, 700 k-points, 4,212-point k-mesh for the density of states): 14 s on 16 vCPUs (AMD EPYC)."]}}